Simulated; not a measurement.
{"formula": "Ca4HfN4", "space_group": "P-1", "property": "large polarons", "method": {"name": "r²SCAN, by Fröhlich's model and Feynman's solution of it, from the band masses, the Born charges and the vibrations at Γ", "program": "dft", "known_error": "In our tests on six simple semiconductors and halides, the electrons' coupling lay within 20% of the value that follows from measurements in five (listed by Devreese, arXiv:cond-mat/0004497) and was half of it in CuCl (whose measured phonon we took from memory), and holes, edges of d or f bands and compounds of Pb, Bi or Po weren't tested."}, "notes": ["Spin–orbit coupling is left out. Where an edge is made of the levels of Hf, other than s levels, it can change that carrier's mass severalfold, and the other values change with the mass.", "Masses are in electron masses, at the polar phonons' energy from each band edge, and α is the Fröhlich coupling. The model leaves out short-range forces, which can trap a carrier whatever its α.", "Here k is in the reciprocal vectors of the cell that is given.", "The remaining notes are on the crystal's structure and ground state.", "The gap in r²SCAN is typically 20 to 30% too narrow, by our tests."], "structure": {"cell": {"a": 6.095, "b": 6.099, "c": 9.253, "alpha": 84.8, "beta": 70.78, "gamma": 68.45}, "sites": [["Ca", "2i", 0.0407, 0.2462, 0.4032], ["Ca", "2i", 0.2639, 0.2444, 0.9924], ["Ca", "2i", 0.3099, 0.7311, 0.8075], ["Ca", "2i", 0.4505, 0.2635, 0.5738], ["Hf", "2i", 0.1062, 0.7192, 0.2367], ["N", "2i", 0.0741, 0.4878, 0.802], ["N", "2i", 0.1848, 0.0155, 0.6159], ["N", "2i", 0.3029, 0.5141, 0.3779], ["N", "2i", 0.3061, 0.8459, 0.0477]], "relaxed_in": "r²SCAN", "starting_structure": "a calculated one from the Materials Project"}, "values": {"electron_frohlich_coupling": 1.13, "electron_polaron_binding_meV": 70, "electron_polaron_mass_m_e": 0.55, "hole_frohlich_coupling": 2.76, "hole_polaron_binding_meV": 176, "hole_polaron_mass_m_e": 5.2, "mean_longitudinal_polar_phonon_meV": 61}, "ground_state": {"method": "r²SCAN", "program": "dft", "energy_above_hull_meV_per_atom": 0, "magnetic_order": "none"}, "notes_on_the_results": {"notes": ["ε∞ is 5.39 and ε₀ is 13.7, and 1/ε∞ − 1/ε₀, as a mean over directions, is 0.112. The longitudinal polar modes that screen most lie between 29 and 83 meV.", "Electrons, at Γ: the conductivity mass is 0.45, and α uses ⟨√m⟩² = 0.44. Summed over the polar modes, α is 1.13, and with a mean phonon of 61 meV the length √(ħ/2mω) is 12.0 Å. The polaron is bound by 70.1 meV, and its mass is 0.55.", "Holes, at the zone-boundary point k = (0.5, 0.5, 0.5): the conductivity mass is 2.6, and α uses ⟨√m⟩² = 2.7. Summed over the polar modes, α is 2.76, and with a mean phonon of 61 meV the length √(ħ/2mω) is 4.8 Å. The polaron is bound by 176 meV, and its mass is 5.2. With the band's anisotropy, the coupling adds to the polaron's mass, to first order, as α = 3.31 would in a round band. By direction and band, the masses run from about 1.3 to 9.3 or more, so one mass stands for them only roughly. So heavy a carrier, with so short a length, may really be a small polaron, which this model doesn't describe. The band is no ellipsoid, and by a rough estimate its warping could change the polaron's mass by a tenth to a fifth. Another valley at Γ, 0.10 eV further from the gap, is left out.", "Each band within 0.12 eV of an edge is calculated out to 0.4 Å⁻¹ from it, and interpolated smoothly between the calculated directions. The conductivity mass is from the carriers' mean squared speed in those bands, by Boltzmann's weights. Their kT is set to two fifths of the phonons' energy, so that a parabolic band's current would be carried at that energy.", "For the coupling and the range of masses, a band is taken as a parabola in each direction, which understates α and the polaron's mass where it flattens further out. Where it doesn't reach the phonons' energy, the parabola is fitted where it comes nearest to that, and is rough. In the coupling, a split-off band counts by its Boltzmann factor at 300 K, or is left out if it's over 0.04 eV away and flat in some direction. A polaron's mass is the conductivity mass times the factor that Feynman's whole solution gives for the ellipsoid that best fits its band."]}, "run_times": {"this_property": ["r²SCAN DFPT Γ-point phonons, permittivity and Born charges with their ground state (18 atoms, 60 k-points, further k-points of its own for the field's response): 7 s on one H100 GPU.", "r²SCAN single point with band energies (18 atoms, 32 k-points, bands at 189 k-points): 14 s on 16 vCPUs (Intel Xeon 6975P-C).", "r²SCAN single point with band energies, 4 runs (18 atoms, 32 k-points): from 11 s (bands at 14 k-points) to 95 s (bands at 189 k-points) on 4 vCPUs, summing to 2.4 min.", "Together these used 13 vCPU-minutes and 7 s of an H100."]}}